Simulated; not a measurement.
{"material": "P-6m2 WN(10-10) on Fm-3m HoAs(100)", "family": "joints between two conductors", "design": {"substrate": "HoAs", "film": "WN", "fit": 1}, "method": "One abrupt interface between two stoichiometric slabs in vacuum, at 0 K, with the film strained to the substrate. Indices are on the axes of each space group's standard setting. Each crystal was relaxed beforehand in r²SCAN+rVV10 in VASP. The learned potential PET-MAD ranked its faces and endings, and with D3 chose the arrangement, and but for magnetic metals and some other magnets set the film's thinning and inner displacements and each slab's far face, which DFT holds as they are. r²SCAN+rVV10 in our DFT code (PAW, 480 eV, dipole correction) relaxed up to 6 Å on each side of the interface, and the same atoms of each slab alone, for up to three pairs of endings. The values are those of the pair with the highest work of separation less the cost of its two cuts, which is the potential's less what the bare slabs gain in DFT.", "check_against_measurements": {"summary": "The works were compared with published values for 30 pairs. The 6 pairs of solid elements, whose values rest on estimated surface energies, were 0.27 J/m² off (root mean square), but the 24 of a metal on a carbide, nitride or boride, mostly measured as liquid drops and then raised by 28% (the median by which the solid metals' calculated surface energies exceed their liquids' measured surface tensions), were 1.3 J/m² too high on average, and their differences hardly beat predicting none (1.15 against 1.26 J/m²). The work functions of 41 faces, nearly all of elements, were 0.31 eV off, and 0.11 eV too low on average. Works between other compounds, and the distance, are unchecked. About a fifth of the library was added after this comparison: most of its magnets, ordered alloys and semimetals, every crystal of over 24 atoms, and those with Pr, Nd or a noble gas.", "properties": {"work of separation": {"bar": "missed, with an error in a change of 1.18 J/m², against a bar of 0.45 and 1.44 for predicting no change", "least_change_taken_as_resolved": "1.45 J/m²"}, "contact potential": {"bar": "missed, with an error in a change of 0.41 eV, against a bar of 0.30 and 0.82 for predicting no change", "least_change_taken_as_resolved": "0.45 eV"}}}, "known_limit": "Where our DFT code holds a lanthanide's 4f shell in the core, it uses pslibrary's PAW files with an added f projector. That projector was set by agreement with VASP, so a repeat in VASP isn't wholly independent.", "warnings": ["The 4f electrons of Ho are held in the core, as for a trivalent atom, by pslibrary's PAW files with an added f projector that was set by agreement with VASP.", "Nothing tests how far the two crystals would react in time, or whether this interface could be grown. Other faces, endings or oxygen contents can give very different values."], "caution": "Some of these results are doubtful; see the notes after them.", "substrate": {"formula": "HoAs", "space_group": "Fm-3m", "lattice_lengths_A": [5.763, 5.763, 5.763], "face": "(100)", "cells_in_the_ending": 1, "outer_planes_before_relaxing": "HoAs, HoAs at 2.9 Å", "on_the_relaxed_bare_face": "each element's outermost atom lies at a depth of 0.0 Å for As and 0.2 Å for Ho", "bare_work_function_eV": 4.04}, "film": {"formula": "WN", "space_group": "P-6m2", "lattice_lengths_A": [2.845, 2.845, 2.888], "face": "(10-10)", "cells_in_the_ending": 1, "outer_planes_before_relaxing": "N, W at 0.8 Å, N at 2.5 Å", "on_the_relaxed_bare_face": "each element's outermost atom lies at a depth of 0.0 Å for N and 0.7 Å for W", "note": "The lattice lengths are the unstrained crystal's, and the bare levels the strained film's.", "bare_work_function_eV": 5.04}, "fit": "2 cells of WN(10-10) on 1 of HoAs(100), with [1-213] along [011], in 16.6 Å² and 28 atoms; the film is strained by +1.3% and −0.2% in the plane and −0.2% along its normal", "values": {"work_of_separation_J_per_m2": 0.98, "shortest_distance_across_A": 2.63, "contact_potential_eV": 1.01}, "standard_errors": {}, "definitions": {"work_of_separation_J_per_m2": "The energy to part the interface into two relaxed slabs, with the film still strained.", "shortest_distance_across_A": "The shortest distance between an atom of the substrate and one of the film.", "contact_potential_eV": "The film's work function less the substrate's, on the bare faces that join."}, "search": ["the learned potential PET-MAD, with D3's dispersion, relaxed 32 placings, and has a work of separation of 0.81 J/m² for this one", "HoAs ends, before relaxing and in one cell of its face, in HoAs, HoAs at 2.9 Å", "WN ends, before relaxing and in one cell of its face, in N, W at 0.8 Å, N at 2.5 Å", "the potential has no spin, and was given Y in place of Ho"], "other_endings": [], "bonding": "shortest distance across 2.63 Å (N–Ho, the film's atom first); contacts within 1.17 times their covalent radii and 0.7 Å of both atoms' shortest: N–Ho 12.0 per nm² at 2.63–2.64 Å, W–Ho 6.0 per nm² at 3.28 Å", "structure": {"cell_A": [[4.075, 0.0, 0.0], [0.0, 4.075, 0.0], [0.0, 0.0, 35.84]], "symbols": "Ho As Ho As Ho As Ho As W N W N W N W N W N W N W N W N W N W N", "substrate_atoms": 8, "positions_from_the_learned_potential_A": [[2.04, 2.04, 7.21], [4.07, 0.01, 7.06], [4.07, 0.0, 10.01], [2.04, 2.04, 10.04], [2.04, 2.04, 12.94], [0.0, 0.0, 12.94], [0.07, 0.06, 16.01], [2.07, 2.06, 15.73], [3.31, 3.25, 28.78], [3.31, 1.21, 28.08], [2.29, 2.23, 26.43], [2.29, 0.2, 25.59], [3.31, 3.25, 23.96], [3.31, 1.21, 23.14], [2.3, 2.24, 21.5], [2.29, 0.2, 20.72], [3.31, 3.24, 19.1], [3.38, 1.15, 18.36], [1.27, 1.22, 28.78], [1.27, 3.25, 28.08], [0.26, 0.2, 26.43], [0.25, 2.23, 25.59], [1.27, 1.22, 23.96], [1.27, 3.25, 23.14], [0.25, 0.19, 21.5], [0.26, 2.22, 20.72], [1.28, 1.21, 19.06], [1.22, 3.31, 18.36]], "relaxed_positions_A": [[2.04, 2.04, 7.21], [4.07, 0.01, 7.06], [4.07, 0.0, 10.01], [2.04, 2.04, 10.04], [2.06, 2.05, 12.9], [0.02, 0.02, 12.93], [0.1, 0.08, 15.93], [2.12, 2.1, 15.74], [3.27, 3.23, 28.63], [3.27, 1.19, 27.93], [2.25, 2.21, 26.28], [2.25, 0.17, 25.44], [3.27, 3.23, 23.81], [3.26, 1.19, 23.0], [2.25, 2.22, 21.35], [2.23, 0.18, 20.58], [3.27, 3.23, 18.95], [3.33, 1.1, 18.2], [1.23, 1.19, 28.63], [1.23, 3.23, 27.93], [0.21, 0.17, 26.28], [0.21, 2.21, 25.44], [1.23, 1.19, 23.81], [1.23, 3.23, 23.0], [0.2, 0.17, 21.32], [0.22, 2.2, 20.58], [1.22, 1.19, 18.9], [1.14, 3.3, 18.2]], "largest_force_eV_per_A": 0.028}, "notes_on_the_results": {"warnings": ["HoAs has few states at its Fermi level, which its faces, strain or doping can therefore move, and it's calculated without spin–orbit coupling."]}, "run_times": ["structure search with the learned potential PET-MAD and D3 (28 atoms): 53 s on 16 vCPUs (AMD EPYC).", "r²SCAN+rVV10 relaxation of a slab in our DFT code, 3 runs (8 to 28 atoms): 27 to 36 s each on 16 vCPUs (AMD EPYC, Intel Xeon).", "r²SCAN+rVV10 single point of a slab in our DFT code, 3 runs (8 to 28 atoms): 32 to 176 s each on 16 vCPUs (Intel Xeon)."]}